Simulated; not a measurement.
{"property": "hyperfine couplings of a paramagnetic defect, as ESR and ENDOR would see them", "host": "β-Ga₂O₃", "formula": "Ga2O3", "defect": "Zn on a site of Ga next to a vacancy of O", "symbol": "Zn_Ga–v_O", "charge": 0, "spin_S": "1/2", "lies_on": "site 1 of O's 3 kinds (3 Ga at a mean 1.91 Å in the crystal) and site 2 of Ga's 2 kinds (6 O at a mean 2.00 Å in the crystal)", "method": "Every coupling is calculated by DFT, and not measured, in the plane-wave PAW program VASP 6.6.1 (a patched build), with the tensors as in Szász, Hornos, Marsman and Gali (Phys. Rev. B 88, 075202). Each is under its method's name: the screened hybrid HSE06; DD-PBE0, an unscreened hybrid with a share of 1/ε∞ = 0.265 of exact exchange (with ε∞ from r²SCAN in our DFT code); the meta-GGA r²SCAN; or the GGA PBEsol. With less exact exchange a trapped carrier tends to spread further. The cell has 170 sites, on r²SCAN's lattice from our DFT code, with the Γ point alone, a cutoff of 405 eV and the PAW files Ga_d_GW, O and Zn_GW. The starting structure and the spin came from an earlier search over sites, shapes and spins, in r²SCAN and HSE06 in our DFT code. HSE06 relaxed it at that spin, aiming at forces under 0.05 eV/Å. Each method was then made self-consistent at that one structure and spin, from HSE06's orbitals. The contact term includes VASP's perturbative term for the core's polarisation at O, which VASP finds with a GGA's potential in every method. It leaves out the frozen core's polarisation at Ga and Zn. The calculation is scalar-relativistic, with no spin–orbit coupling, and so has no g shift and no orbital term. It has no vibrations either. Nuclear spins, moments and abundances are from EasySpin's table, after Stone (IAEA INDC(NDS)-0658 and 0650). For Zn the quadrupole moment is from Stone's later table (INDC(NDS)-0833).", "lab_check": "For nuclei other than transition-metal guests' own, the method passed its check against 73 measured couplings of 45 centres: HSE06's median error in a coupling's size was 7%, with 65 within 30%. DD-PBE0's was 7%, r²SCAN's 10% and PBEsol's 19%. HSE06's median error in 16 measured quadrupole couplings' sizes was 8%, and 58 of 71 centres had the point group of their source's model. Signs weren't checked, and many of the measured values were read from abstracts or from others' tables. Another 8 measured centres have no finished calculation.", "known_error": "In tests in HSE06 on a few centres, the largest coupling of the atom with the most spin changed by up to 7% in a cell twice as large (5 centres, in SiC, AlN, Si₃N₄ and HfO₂), by up to 3% with a higher cutoff and finer grids (9 centres), and by under 1% when relaxed further (10). In the first two of those tests, weaker couplings changed by up to 11% and 6%. All of those were at the Γ point. For five more centres in smaller cells of InGaZnO₄, In₂O₃ and ZnO, three of them at a mean-value point, the higher cutoff and finer grids changed none by over 4%. In narrower gaps the spin reaches further, and the errors are larger: for Se⁺ in Si, in PBEsol, 512 sites on a mesh changed the nearest Si's coupling by about 20%, and a weaker one by over a factor of two. Each PAW file was tested on a few small radicals or free ions, against all-electron X2C in PySCF in the same functional, with the coupling's operator by our own code. Each isotope below has VASP's error in a for the worst test with s-like spin, and for the worst with pure p or d spin, whose a comes from polarisation alone, where there was such a test. Those errors are percentages of the all-electron HSE06 value, and a positive one lies on the side away from zero. With p or d spin, much of r²SCAN's and PBEsol's difference from HSE06 in a is this error in the core's treatment, so b and the atoms' spins compare the functionals more fairly. The field gradients weren't tested in that way. Quadrupole couplings of B, Zn, Ga, Ge and In may be somewhat off. Searching 61 defects again, with three times the random moves, found a lower state at 7 of their 183 stable charges (4%).", "definitions": "Couplings are for H = S·A·I, with the state's whole spin S, and include the sign of the isotope's magnetic moment. The isotropic part a is the contact term. The axial part b is half of the dipolar principal value of largest size, so an axial tensor has a + 2b along its axis and a − b across it. At g = 2, 28.0 MHz splits a line by 1 mT. Vzz is the electric field gradient's principal value of largest size, and η is |Vxx − Vyy|/|Vzz|. In the methods other than HSE06, b and Vzz are from the principal values whose axes lie nearest to HSE06's. An atom's spin is the net spin, in electrons, of all the space that is nearer to it than to any other atom, so a vacancy's is shared among its neighbours. The parts by angular momentum are those within its PAW sphere, which misses much of a diffuse orbital and can take in some of a neighbour's. Places are in Å from the defect's middle. They and the axes are in the Cartesian frame of the primitive cell below. A small v is a vacancy.", "notes": ["In the search this charge was never the lowest, at any Fermi level in the gap, so it would be seen only out of equilibrium, as after light or irradiation."], "structure_in_HSE06": {"in_words": "One Zn lies on a 6-fold site of Ga, with 5 O at 1.96 to 2.16 Å. A 3-fold site of O is empty, 2.08 Å from the Zn.", "atoms_as_element_x_y_z_spin": ["Zn -0.20 -0.81 0.61 0.06", "Ga -0.24 0.80 -2.36 0.47", "O -2.10 -0.69 0.15 0.01", "O 0.25 -2.31 -0.65 0.01", "O 1.76 -0.67 1.24 0.01", "O -0.31 -2.34 2.01 0.00", "O -0.33 0.91 1.91 0.01", "Ga -0.22 2.48 0.73 0.06"]}, "spin_on_all_atoms_by_element": {"HSE06": {"Ga": 0.59, "O": 0.35, "Zn": 0.06}, "DD-PBE0": {"Ga": 0.59, "O": 0.35, "Zn": 0.06}, "r²SCAN": {"Ga": 0.58, "O": 0.36, "Zn": 0.06}, "PBEsol": {"Ga": 0.55, "O": 0.4, "Zn": 0.06}}, "isotopes": {"⁶⁷Zn": {"I": "5/2", "γ/2π_MHz/T": 2.669, "Q_barn": 0.122, "natural_abundance_percent": 4.1, "tests_on_radicals": {"with s-like spin": {"all_electron_a_in_HSE06_MHz": 577, "VASP's_error_percent": {"HSE06": -2, "r²SCAN": -1, "PBEsol": 0}}, "VASP's_error_in_b_in_HSE06_percent": 3}}, "⁶⁹Ga": {"I": "3/2", "γ/2π_MHz/T": 10.248, "Q_barn": 0.171, "natural_abundance_percent": 60.108, "tests_on_radicals": {"with s-like spin": {"all_electron_a_in_HSE06_MHz": 1783, "VASP's_error_percent": {"HSE06": -1, "r²SCAN": -3, "PBEsol": 0}}, "with pure p spin": {"all_electron_a_in_HSE06_MHz": -310, "VASP's_error_percent": {"HSE06": 22, "r²SCAN": 31, "PBEsol": 5}}, "VASP's_error_in_b_in_HSE06_percent": -2}}, "¹⁷O": {"I": "5/2", "γ/2π_MHz/T": -5.774, "Q_barn": -0.0256, "natural_abundance_percent": 0.038, "tests_on_radicals": {"with s-like spin": {"all_electron_a_in_HSE06_MHz": -275, "VASP's_error_percent": {"HSE06": 3, "r²SCAN": 15, "PBEsol": 6}}, "with pure p spin": {"all_electron_a_in_HSE06_MHz": -58.8, "VASP's_error_percent": {"HSE06": 5, "r²SCAN": 69, "PBEsol": 19}}, "VASP's_error_in_b_in_HSE06_percent": 2}}}, "about_the_shells": "No symmetry was imposed on the runs. The approximate point group has those of the crystal's operations that keep the nearby atoms within 0.07 Å (0.2 Å in a flexible network, if its bonds match), and the main spins and their couplings within 15%, in HSE06 or on a mesh if one was run. Spins and tensors are averaged over it, since the supercell and its k-point often have less symmetry than the defect. Where they split like nuclei by more than that, the group found is too low. A shell is the nuclei of one element that lie about as far from the defect's middle and whose principal values match within about 5% of the largest, by symmetry or by chance. Its values are their mean, and its place, neighbours and axis are those of one of them. Only the defect's own atoms, those with the most spin and the most strongly coupled are given, and none that lies nearly as close to the defect's image in the next cell. The values are for one frozen structure, whose spin can be gathered on fewer atoms than ESR finds. A real centre that hops or tunnels between like distortions shows their average, and one on another of the host's sites may differ.", "approximate_point_group": "C1", "shells": [{"nucleus": "⁶⁷Zn", "count": 1, "role": "the defect's own", "place_Å": "-0.20 -0.81 0.61", "from_the_nearest_atom_with_the_most_spin_Å": 3.38, "neighbours": "5 O at 1.96 to 2.16 Å", "spin_on_each_atom": {"HSE06": 0.064, "DD-PBE0": 0.065, "r²SCAN": 0.059, "PBEsol": 0.056}, "spin_in_its_sphere_in_HSE06": {"s": 0.003, "p": 0.005, "d": 0.008}, "isotropic_a_MHz": {"HSE06": 10.6, "DD-PBE0": 10.2, "r²SCAN": 9.16, "PBEsol": 15.3}, "axial_b_MHz": {"HSE06": 2.04, "DD-PBE0": 2.06, "r²SCAN": 2.18, "PBEsol": 1.97}, "principal_values_in_HSE06_MHz": [14.7, 8.73, 8.32], "axis_of_b_in_HSE06": "0.17 0.70 -0.69", "quadrupole_coupling_eQVzz/h_MHz": {"HSE06": 23.0, "DD-PBE0": 23.1, "r²SCAN": 23.4, "PBEsol": 23.8}, "η_in_HSE06": 0.38}, {"nucleus": "⁶⁹Ga", "count": 1, "role": "the one with the most spin in HSE06", "place_Å": "-0.24 0.80 -2.36", "neighbours": "3 O at 1.84 to 1.88 Å", "spin_on_each_atom": {"HSE06": 0.473, "DD-PBE0": 0.476, "r²SCAN": 0.453, "PBEsol": 0.374}, "spin_in_its_sphere_in_HSE06": {"s": 0.128, "p": 0.122, "d": 0.006}, "isotropic_a_MHz": {"HSE06": 2462, "DD-PBE0": 2478, "r²SCAN": 2446, "PBEsol": 2071}, "axial_b_MHz": {"HSE06": 78.1, "DD-PBE0": 79.0, "r²SCAN": 75.3, "PBEsol": 60.7}, "principal_values_in_HSE06_MHz": [2618, 2384, 2383], "axis_of_b_in_HSE06": "0.40 0.01 0.92", "quadrupole_coupling_eQVzz/h_MHz": {"HSE06": 18.1, "DD-PBE0": 17.8, "r²SCAN": 18.0, "PBEsol": 26.4}, "η_in_HSE06": 0.6}, {"nucleus": "⁶⁹Ga", "count": 1, "place_Å": "-0.22 2.48 0.73", "from_the_nearest_atom_with_the_most_spin_Å": 3.51, "neighbours": "5 O at 1.91 to 1.98 Å", "spin_on_each_atom": {"HSE06": 0.065, "DD-PBE0": 0.065, "r²SCAN": 0.059, "PBEsol": 0.057}, "spin_in_its_sphere_in_HSE06": {"s": 0.004, "p": 0.007, "d": 0.005}, "isotropic_a_MHz": {"HSE06": 81.3, "DD-PBE0": 77.6, "r²SCAN": 97.5, "PBEsol": 129}, "axial_b_MHz": {"HSE06": 6.92, "DD-PBE0": 6.94, "r²SCAN": 6.56, "PBEsol": 6.17}, "principal_values_in_HSE06_MHz": [95.2, 74.5, 74.3], "axis_of_b_in_HSE06": "-0.17 0.69 0.70", "quadrupole_coupling_eQVzz/h_MHz": {"HSE06": 31.3, "DD-PBE0": 31.5, "r²SCAN": 30.3, "PBEsol": 30.0}, "η_in_HSE06": 0.13}, {"nucleus": "¹⁷O", "count": 1, "place_Å": "-1.26 2.31 -2.66", "from_the_nearest_atom_with_the_most_spin_Å": 1.85, "neighbours": "3 Ga at 1.84 to 1.95 Å", "spin_on_each_atom": {"HSE06": 0.064, "DD-PBE0": 0.064, "r²SCAN": 0.064, "PBEsol": 0.061}, "spin_in_its_sphere_in_HSE06": {"s": 0.006, "p": 0.049}, "isotropic_a_MHz": {"HSE06": -51.5, "DD-PBE0": -51.7, "r²SCAN": -52.4, "PBEsol": -47.0}, "core's_part_of_a_in_HSE06_MHz": 7.68, "axial_b_MHz": {"HSE06": -10.4, "DD-PBE0": -10.5, "r²SCAN": -10.5, "PBEsol": -9.24}, "principal_values_in_HSE06_MHz": [-72.3, -41.4, -40.7], "axis_of_b_in_HSE06": "0.52 -0.52 0.68", "quadrupole_coupling_eQVzz/h_MHz": {"HSE06": 6.71, "DD-PBE0": 6.69, "r²SCAN": 6.55, "PBEsol": 6.61}, "η_in_HSE06": 0.13}, {"nucleus": "¹⁷O", "count": 1, "place_Å": "-1.25 -0.71 -2.67", "from_the_nearest_atom_with_the_most_spin_Å": 1.84, "neighbours": "3 Ga at 1.84 to 1.95 Å", "spin_on_each_atom": {"HSE06": 0.059, "DD-PBE0": 0.06, "r²SCAN": 0.059, "PBEsol": 0.056}, "spin_in_its_sphere_in_HSE06": {"s": 0.006, "p": 0.046}, "isotropic_a_MHz": {"HSE06": -47.6, "DD-PBE0": -47.8, "r²SCAN": -48.2, "PBEsol": -43.7}, "core's_part_of_a_in_HSE06_MHz": 7.16, "axial_b_MHz": {"HSE06": -9.74, "DD-PBE0": -9.84, "r²SCAN": -9.77, "PBEsol": -8.55}, "principal_values_in_HSE06_MHz": [-67.1, -38.2, -37.6], "axis_of_b_in_HSE06": "0.51 0.53 0.68", "quadrupole_coupling_eQVzz/h_MHz": {"HSE06": 6.74, "DD-PBE0": 6.72, "r²SCAN": 6.58, "PBEsol": 6.64}, "η_in_HSE06": 0.15}, {"nucleus": "¹⁷O", "count": 1, "place_Å": "1.07 0.81 -3.71", "from_the_nearest_atom_with_the_most_spin_Å": 1.88, "neighbours": "4 Ga at 1.88 to 2.07 Å", "spin_on_each_atom": {"HSE06": 0.041, "DD-PBE0": 0.041, "r²SCAN": 0.04, "PBEsol": 0.039}, "spin_in_its_sphere_in_HSE06": {"s": 0.004, "p": 0.031}, "isotropic_a_MHz": {"HSE06": -36.3, "DD-PBE0": -36.3, "r²SCAN": -37.5, "PBEsol": -37.0}, "core's_part_of_a_in_HSE06_MHz": 4.84, "axial_b_MHz": {"HSE06": -6.67, "DD-PBE0": -6.74, "r²SCAN": -6.61, "PBEsol": -5.87}, "principal_values_in_HSE06_MHz": [-49.7, -29.8, -29.5], "axis_of_b_in_HSE06": "-0.35 0.00 0.94", "quadrupole_coupling_eQVzz/h_MHz": {"HSE06": -2.48, "DD-PBE0": -2.46, "r²SCAN": -2.44, "PBEsol": -2.71}, "η_in_HSE06": 0.05}, {"nucleus": "¹⁷O", "count": 1, "place_Å": "-0.33 0.91 1.91", "from_the_nearest_atom_with_the_most_spin_Å": 4.27, "neighbours": "3 Ga at 1.88 to 2.03 Å and 1 Zn at 2.16 Å", "spin_on_each_atom": {"HSE06": 0.014, "DD-PBE0": 0.014, "r²SCAN": 0.014, "PBEsol": 0.013}, "spin_in_its_sphere_in_HSE06": {"s": 0.002, "p": 0.008}, "isotropic_a_MHz": {"HSE06": -18.1, "DD-PBE0": -17.9, "r²SCAN": -19.2, "PBEsol": -23.8}, "core's_part_of_a_in_HSE06_MHz": 1.09, "axial_b_MHz": {"HSE06": -1.94, "DD-PBE0": -1.98, "r²SCAN": -1.99, "PBEsol": -1.53}, "principal_values_in_HSE06_MHz": [-22.0, -16.3, -16.1], "axis_of_b_in_HSE06": "0.06 0.01 1.00", "quadrupole_coupling_eQVzz/h_MHz": {"HSE06": -3.24, "DD-PBE0": -3.24, "r²SCAN": -3.17, "PBEsol": -3.11}, "η_in_HSE06": 0.62}, {"nucleus": "¹⁷O", "count": 1, "place_Å": "-2.05 2.33 0.18", "from_the_nearest_atom_with_the_most_spin_Å": 3.47, "neighbours": "3 Ga at 1.85 to 1.91 Å", "spin_on_each_atom": {"HSE06": 0.018, "DD-PBE0": 0.018, "r²SCAN": 0.017, "PBEsol": 0.016}, "spin_in_its_sphere_in_HSE06": {"s": 0.002, "p": 0.008}, "isotropic_a_MHz": {"HSE06": -16.3, "DD-PBE0": -16.2, "r²SCAN": -17.0, "PBEsol": -19.6}, "core's_part_of_a_in_HSE06_MHz": 1.13, "axial_b_MHz": {"HSE06": -1.98, "DD-PBE0": -2.02, "r²SCAN": -2.11, "PBEsol": -1.56}, "principal_values_in_HSE06_MHz": [-20.3, -14.4, -14.3], "axis_of_b_in_HSE06": "0.79 -0.44 -0.44", "quadrupole_coupling_eQVzz/h_MHz": {"HSE06": 6.95, "DD-PBE0": 6.94, "r²SCAN": 6.82, "PBEsol": 6.86}, "η_in_HSE06": 0.19}], "agreement_between_methods": {"about": "Each is against HSE06. The overlap is 1 − Σ|s − s′|/Σ(|s| + |s′|) over all atoms, and is 1 where their spins are the same. The counts and the mean are over the shells above that have a principal value of 5 MHz or more in HSE06, and the mean is of the changes' sizes, in the principal value whose axis lies nearest to that of HSE06's largest. DD-PBE0 has nearly HSE06's share of exact exchange in this host, so their agreement is little test.", "DD-PBE0": {"overlap_of_the_atoms'_spins": 1.0, "shells_with_the_same_sign_of_a": "8 of 8", "same_strongest_shell": true, "mean_change_in_the_largest_principal_value_percent": 1}, "r²SCAN": {"overlap_of_the_atoms'_spins": 0.97, "shells_with_the_same_sign_of_a": "8 of 8", "same_strongest_shell": true, "mean_change_in_the_largest_principal_value_percent": 5}, "PBEsol": {"overlap_of_the_atoms'_spins": 0.87, "shells_with_the_same_sign_of_a": "8 of 8", "same_strongest_shell": true, "mean_change_in_the_largest_principal_value_percent": 19}}, "host_crystal": {"space_group": "C2/m", "primitive_cell_Å": ["0.0000 3.0398 0.0000", "-1.3888 0.0000 5.6410", "6.1283 -1.5199 0.0022"], "supercell_matrix": [[-2, -2, -1], [-4, 1, 0], [1, -1, -2]], "nearest_image_Å": 12.6}, "run_times": ["a rough start in PBEsol or PBEsol+U, an HSE06 relaxation, and the couplings in HSE06 and then in the three other methods, in VASP (169 atoms): 6,961 s on 32 vCPUs (AMD EPYC)."]}